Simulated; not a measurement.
{"step": "cyclo[C(C(C)(CH3))CHCHC(CH)CHCH]* → cyclo[C(C(C)(CH3))CHCHC(C)CHCH]* + H*", "face": "Ru(10-11)", "about": "Part of a network of reactions for the thermal atomic layer deposition of Ru on itself. The slab was cut from the crystal at rev-vdW-DF2's lattice (a = 2.711, c = 4.276 Å), and is 6.5 Å thick, with its lowest 50% of atoms held. In rev-vdW-DF2 its surface energy is 10% above that of the lowest face that was tried, (0001). In rev-vdW-DF2's tests of this slab with Cl, CO and an adatom, a finer k-mesh than the energies' moved an energy of adsorption by up to 0.02 eV (1.0%), a wider cell (where the site was the same) by 0.008 eV (0.4%), and more held layers by 0.09 eV (4.8%), where the percentages are of those energies' mean size.", "method": "Plane-wave PAW DFT in our DFT code. rev-vdW-DF2 made the structures and vibrations, from starts that learned potentials proposed, and r²SCAN+rVV10, optB88-vdW and RPBE are single points on those structures. optB88-vdW is close kin to rev-vdW-DF2, so their agreement shows little, and RPBE has no dispersion, so it binds large fragments too weakly. A star marks what is adsorbed. Each fragment is alone in its cell on a clean face, where a film that grows is crowded and rough. Energies are electronic, with no zero-point energy unless they say so. The slab is Ru96, with its lowest 48 atoms held, in a cell of 1.59 nm² by 22.5 Å, with a dipole correction. Its k-mesh is 2×2 shifted for structures and 2×2 shifted for energies, which are extrapolated from a Gaussian smearing of 0.2 eV. Each energy had a search for lower electronic states. rev-vdW-DF2's also tested for a magnet, and the other methods have spin only where it found one. Wavenumbers are with the slab held still, so by the reduced mass the stretch of a bond to one of its atoms is too low, by up to about half where that atom is much the lighter. Reactants and products are each at their lowest found, and apart, from runs that aren't among those timed here. Atoms count as bonded within 1.22 times the sum of their covalent radii plus 0.1 Å, and hollows of different stacking aren't told apart.", "search": "The learned potential PET-MAD began 18 scans and 40 guesses with the bonds half made, and refined the lowest, which it also tried at 24 other places. Another learned potential climbed from 32 copies of the lowest tops. DFT tried 3 of the lowest paths, and a lower one may exist. Moves between sites and conformers are taken to be faster than the step. One calculator jumped between all these structures, which is the likely cause of any warning on its trajectory's energy.", "known_errors": ["Against 15 barriers of small molecules on Ru, Rh, Ir and NiAl, derived from measurements (three are those of functionals that match molecular beams, one of them RPBE), the mean absolute error was 0.41 eV (46% of the mean size) in rev-vdW-DF2, 0.50 (55%) in r²SCAN+rVV10, 0.35 (39%) in optB88-vdW and 0.16 (18%) in RPBE. On average rev-vdW-DF2 put the 7 from the gas 0.56 eV (77%) too low, the 5 splittings on the surface 0.29 eV (31%) too low and the 3 recombinations 0.28 eV (22%) too high. In rev-vdW-DF2, 29 differences between them of over 0.2 eV (0.87 on average) were 58% off, and 86% had the right sign. So rev-vdW-DF2 missed our pass mark (0.2 eV and 25%, with differences under 50% off and 85% right in sign). RPBE met it. Trends between faces are barely tested. No measured case had a halogen, a precursor or a large ligand, or was on Mo or a silicide.", "A random 162 steps were searched again on PET-MAD alone, about three times as hard and from another seed. In rev-vdW-DF2 its top was over 0.1 eV lower (about 14% of a typical barrier) in 24, and that much higher in 11. Only 10 of the lower ones were converged saddles that lead to the products, and those were at most 0.5 eV lower.", "As a test of the program alone, VASP made r²SCAN+rVV10 single points on the same structures for 1099 steps of smaller fragments without spin. Its barriers differed from our DFT code's by a mean 0.004 eV (0.6% of their mean size), and by at most 0.03."], "outcome": "The top is a saddle that was converged on DFT's forces, with a negative curvature along its mode. DFT relaxations from its two sides gave the structures before and after it. Those could stop at 0.05 eV/Å, so either may be a shelf and no true minimum.", "top_above_the_reactants_eV": {"rev-vdW-DF2": 0.59, "r²SCAN+rVV10": 0.59, "optB88-vdW": 0.7, "RPBE": 0.68, "range": "0.11 eV, 17% of their mean size (0.11 eV without RPBE)"}, "reaction_energy_eV": {"rev-vdW-DF2": -0.2, "r²SCAN+rVV10": -0.23, "optB88-vdW": -0.09, "RPBE": -0.15, "range": "0.14 eV, 84% of their mean size (0.14 eV without RPBE)", "signs": "agree"}, "rates": {"about": "By transition-state theory, at kT/h over the highest in free energy of the top and the two sides, with no tunnelling, diffusion or count of equivalent paths. Where two fragments meet, a constant is per site, and is to be multiplied by both coverages. The adsorbate's atoms vibrate harmonically on a rigid slab, with imaginary modes and those under 50 cm⁻¹ raised to that, which understates the entropy of what is loosely bound.", "°C": [200, 300, 400], "forward": {"rev-vdW-DF2_zero_point_change_to_the_top_eV": -0.18, "rev-vdW-DF2_prefactor_over_the_top_at_300_°C_per_s": "1.6e+13", "log10_rate_constant_per_s": {"rev-vdW-DF2": [8.7, 9.6, 10.2], "r²SCAN+rVV10": [8.7, 9.6, 10.2], "optB88-vdW": [7.6, 8.6, 9.4], "RPBE": [7.8, 8.8, 9.5], "range": [1.1, 1.0, 0.8], "range_without_RPBE": [1.1, 1.0, 0.8]}}, "backward": {"rev-vdW-DF2_zero_point_change_to_the_top_eV": -0.01, "rev-vdW-DF2_prefactor_over_the_top_at_300_°C_per_s": "1.0e+13", "log10_rate_constant_per_s": {"rev-vdW-DF2": [4.7, 6.2, 7.2], "r²SCAN+rVV10": [4.5, 6.0, 7.1], "optB88-vdW": [4.8, 6.3, 7.3], "RPBE": [4.3, 5.9, 7.0], "range": [0.5, 0.4, 0.3], "range_without_RPBE": [0.3, 0.3, 0.2]}}}, "in_rev-vdW-DF2": {"apart": {"cyclo[C(C(C)(CH3))CHCHC(CH)CHCH]*": "C to 4 Ru; C to 1 Ru (×7); C to 2 Ru", "cyclo[C(C(C)(CH3))CHCHC(C)CHCH]*": "C to 4 Ru (×2); C to 1 Ru (×6); C to 2 Ru", "H*": "H to 3 Ru"}, "along_the_path": {"before": {"eV_against_the_top_on_the_structures_mesh": -0.29, "parting_C13–H14_Å": 1.14, "bonded": "C to 4 Ru; C to 1 Ru (×6); C to 2 Ru; C to 3 Ru"}, "top": {"eV_against_the_top_on_the_structures_mesh": 0.0, "parting_C13–H14_Å": 1.58, "bonded": "C to 4 Ru; C to 1 Ru (×6); C to 2 Ru; C to 3 Ru; H to 1 Ru"}, "after": {"eV_against_the_top_on_the_structures_mesh": -0.53, "parting_C13–H14_Å": 2.71, "bonded": "C to 4 Ru; C to 1 Ru (×6); C to 2 Ru; C to 3 Ru; H to 2 Ru"}}, "at_the_top": {"bonds_to_the_slab_Å": {"C1–Ru(s)": [2.02, 2.13, 2.14, 2.45], "C2–Ru(s)": [2.15], "C7–Ru(s)": [2.31], "C8–Ru(s)": [2.18], "C10–Ru(s)": [2.38, 2.45], "C12–Ru(s)": [2.15], "C13–Ru(s)": [2.01, 2.04, 2.15], "H14–Ru(s)": [1.68], "C15–Ru(s)": [2.26], "C17–Ru(s)": [2.33]}, "own_bonds_Å": {"C1–C2": 1.46, "C2–C3": 1.5, "C2–C7": 1.46, "C7–C8": 1.47, "C8–C10": 1.44, "C10–C12": 1.46, "C12–C13": 1.44, "C12–C15": 1.47, "C7–C17": 1.46, "C15–C17": 1.43}, "bader_charge_e": -1.36, "bader_charges_e": {"C1": -0.54, "C2": -0.06, "C3": 0.04, "C7": -0.08, "C8": -0.1, "C10": -0.15, "C12": -0.07, "C13": -0.43, "C15": -0.1, "C17": -0.1}, "work_function_eV": {"clean": 5.2, "with_it": 4.5}, "d_band_centre_of_the_bonded_atoms_when_clean_eV": -1.38, "largest_move_of_a_slab_atom_Å": 0.18, "wavenumbers_cm-1": "835i 116 146 160 167 214 247 278 287 340 371 388 427 458 465 489 528 559 567 578 612 624 684 739 790 794 814 829 915 951 992 1001 1029 1079 1183 1207 1233 1262 1288 1332 1341 1352 1364 1413 1417 1428 1773 2761 2912 2980 3010 3029 3058 3086", "structure_Å": "C1 0.00 0.00 0.98; C2 0.03 1.00 2.04; C3 -1.02 1.21 3.09; H4 -2.00 0.85 2.74; H5 -1.12 2.27 3.35; H6 -0.75 0.65 4.00; C7 1.33 1.67 2.03; C8 2.46 0.74 1.90; H9 2.35 -0.22 2.41; C10 3.78 1.28 1.79; H11 4.66 0.65 2.09; C12 4.00 2.72 1.81; C13 5.22 3.15 1.18; H14 5.30 4.70 1.45; C15 2.88 3.62 2.14; H16 3.12 4.58 2.60; C17 1.56 3.09 2.27; H18 0.79 3.68 2.76; Ru(s) 2.12 0.31 -0.21; Ru(s) 0.38 -1.74 -0.18; Ru(s) 0.08 1.95 0.11; Ru(s) -1.76 -0.16 0.00; Ru(s) 3.88 2.39 -0.31; Ru(s) 4.74 -0.12 0.03; Ru(s) 5.66 4.56 -0.19; Ru(s) 6.51 2.04 0.05; Ru(s) 1.84 4.09 0.18"}}, "notes": ["Whatever has over nine atoms other than H is in a wider cell than the rest. Each energy is taken against its own cell's clean slab."], "run_times": ["a search for a fragment's poses with the learned potential PET-MAD (114 atoms): 2,095 s on 16 vCPUs (Intel Xeon).", "a search for a step's saddles with the learned potential PET-MAD (114 atoms): 1,518 s on 16 vCPUs (Intel Xeon).", "rev-vdW-DF2 search for a saddle and its ends in our DFT code, with the learned potential PET-MAD choosing the steps, 2 runs (114 atoms): 1,145 to 2,476 s each on 16 vCPUs (AMD EPYC, Intel Xeon).", "rev-vdW-DF2 relaxation of a slab in our DFT code (96 atoms): 107 s on 16 vCPUs (Intel Xeon).", "rev-vdW-DF2 single point on a slab in our DFT code, with a search for lower electronic states, 3 runs (96 to 114 atoms): 80 to 923 s each on 16 vCPUs (AMD EPYC, Intel Xeon).", "r²SCAN+rVV10 single point on a slab in our DFT code, with a search for lower electronic states, 2 runs (96 to 114 atoms): 350 to 357 s each on 16 vCPUs (Intel Xeon).", "optB88-vdW single point on a slab in our DFT code, with a search for lower electronic states, 2 runs (96 to 114 atoms): 49 to 99 s each on 16 vCPUs (AMD EPYC).", "RPBE single point on a slab in our DFT code, with a search for lower electronic states, 2 runs (96 to 114 atoms): 49 s each on 16 vCPUs (AMD EPYC).", "searches for saddles and their ends with a learned potential, and not DFT (114 atoms): 15 s on one shared H100.", "rev-vdW-DF2 force constants of an adsorbate by finite differences in our DFT code, 3 runs (114 atoms): 931 to 2,735 s each on 16 vCPUs (AMD EPYC, Intel Xeon)."]}